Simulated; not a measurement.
{"formula": "Ca2Co2Ga3", "space_group": "C2/m", "property": "altermagnetism and spin splitting", "method": {"name": "r²SCAN", "program": "dft", "known_error": "Its classing of a given order agreed with a second analysis for all 137 antiferromagnets in our tests, so it is as sure as the calculated order and structure."}, "notes": ["The remaining notes are on the crystal's structure and ground state.", "r²SCAN puts the magnetic metals Cr, Fe and Co too low in energy beside many of their compounds, so one that has been made can seem unstable, most of all where that element is among its competing phases.", "r²SCAN can give a metal moments that are too large, or that the real one lacks, and can choose the wrong order."], "values": {"is_altermagnet": false, "largest_spin_moment_within_a_sphere_μB": 1.12}, "structure": {"cell": {"a": 10.371, "b": 3.997, "c": 7.224, "beta": 120.4}, "sites": [["Ca", "4i", 0.3571, 0, 0.2347], ["Co", "4i", 0.3866, 0, 0.807], ["Ga", "2a", 0, 0, 0], ["Ga", "4i", 0.1559, 0, 0.4413]], "relaxed_in": "r²SCAN", "starting_structure": "a calculated one from the Alexandria database"}, "ground_state": {"method": "r²SCAN", "program": "dft", "energy_above_hull_meV_per_atom": 122, "magnetic_order": "antiferromagnetic"}, "notes_on_the_results": {"notes": ["In the calculated order, spins are parallel out to 4.00 Å, and opposed in all of the Co–Co pairs at 4.36 Å and in none at 4.76 Å. The real crystal's pattern can be another.", "It isn't an altermagnet, since a translation takes one spin's atoms to the other's, which makes the two spins' bands the same at every k-point. None of the orders that were searched is one."]}}